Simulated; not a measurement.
{"material": "amorphous Si₅₆Ca₃₂Y₁₂ oxide", "nominal_atomic_percent": {"Ca": 12.21, "O": 61.83, "Si": 21.37, "Y": 4.58}, "how_its_cells_were_made": "The learned potential PET-MAD-S 1.6 cooled 6 melts of about 98 atoms (starting temperature 3500 to 4200 K) at 77 to 92 K/ps, with its pressure corrected to DFT's, to 45% of their starting temperature, and then to 300 K in a few ps. VASP, in r²SCAN+rVV10 without spin, then relaxed each glass's atoms and volume at 0 K. Springs kept the hot anions from pairing. So fast a quench leaves more disorder than a real glass has, and the composition may really crystallise or unmix.", "cells": 6, "density": {"method": "The volume that VASP's r²SCAN+rVV10 gave after the learned potential's quench.", "known_error": "It was 4% from the measured density (root mean square) in 45 oxide glasses and dense films.", "g_per_cm3": 3.04}, "thermal_conductivity": {"method": "Calculated by the harmonic theory of Allen and Feldman, in r²SCAN+rVV10 without spin, by our plane-wave PAW DFT code. That relaxed each cell's atoms again at its volume, to 0.003 eV/Å, and found its force constants by perturbation theory, at 500 eV and Γ. They were interpolated to 4×4×4 wavevectors, with the long-ranged forces of the Born charges. A mode's diffusivity sums its couplings to the others by the heat flux, and we gave that sum's delta function a Gaussian's standard deviation of 1.2 to 1.3 meV, which is four spacings of the lower half of the modes. The modes have Bose–Einstein statistics, and the structure is frozen at every temperature. Anharmonicity, the long free paths of sound waves, any electrons' heat and a film's interfaces are left out.", "known_error": "It usually reads low, and it failed its check on films. For about 55 bulk oxide glasses at room temperature, it gave a median 0.8 of the measured value, and 0.65 to 1.1 for eight in ten. About a quarter of those were measured as diffusivities, which we multiplied by our own heat capacities. For 19 oxide and nitride films the median was 0.8 too, but that range was 0.5 to 1.6, and it predicted the changes between one laboratory's films no better than assuming none. In–Zn and In–Ga–Zn oxides read 0.45 to 0.75, and no oxide of Hf or Zr could be checked. Other temperatures are nearly unchecked, and the cold values can be much lower still, as Si₃N₄'s was at 100 K.", "numerical_tests": "In tests on three to fourteen oxide cells each, other k-points, a higher cutoff or HSE06 moved the value at 300 K by under 2%. Twice the atoms moved Al₂O₃'s by 2%, and SiO₂'s by −1 ± 8%. VASP's force constants, with our own sum, agreed within 3% in two cells.", "cautions": ["Some of these results are doubtful; see the notes after them."], "at_300_k_w_per_m_k": 0.787, "its_standard_error_over_the_cells": 0.02, "by_cell_at_300_k_w_per_m_k": {"1": 0.766, "2": 0.832, "3": 0.724, "4": 0.841, "5": 0.81, "6": 0.751}, "thermal_diffusivity_at_300_k_mm2_per_s": 0.385, "by_temperature_w_per_m_k": {"100 K": 0.433, "150 K": 0.58, "200 K": 0.675, "250 K": 0.74, "300 K": 0.787, "400 K": 0.851, "500 K": 0.89, "600 K": 0.915}, "notes_on_the_results": {"cautions": ["In cell 3, some interpolated modes away from Γ are imaginary, and are left out."]}}, "minimum_thermal_conductivity": {"method": "Cahill and Pohl's formula, for comparison, with the speeds of sound from Voigt's averages of VASP's r²SCAN+rVV10 elastic constants. For those a learned potential proposed how the ions follow a strain.", "known_error": "For about 75 oxides and nitrides, the value at 300 K was a median 1.0 times the measured one, and 0.7 to 1.6 for eight in ten. Such cells' Young's moduli average about a fifth under the measured ones, so the speeds are probably a tenth low.", "longitudinal_and_transverse_speeds_km_per_s": [5.81, 3.2], "at_300_k_w_per_m_k": 1.0, "at_high_temperature_w_per_m_k": 1.2}, "thermodynamics": {"method": "Our harmonic sums over the same r²SCAN+rVV10 modes of our DFT code, at constant volume.", "known_error": "They weren't checked against measurements. They leave out anharmonicity, expansion, the glass transition and the configurational entropy.", "heat_capacity_j_per_g_k": {"100 K": 0.267, "150 K": 0.408, "200 K": 0.518, "250 K": 0.604, "300 K": 0.673, "400 K": 0.773, "500 K": 0.837, "600 K": 0.88}, "vibrational_entropy_at_300_k_j_per_k_and_mole_of_atoms": 16.9, "zero_point_energy_mev_per_atom": 87.2}, "vibrations": {"method": "Our sums over the same harmonic r²SCAN+rVV10 modes and Allen–Feldman diffusivities of our DFT code, with the cells pooled. A participation ratio is 1 where all atoms share a mode's energy equally.", "known_error": "They weren't checked against measurements. In four cells of various glasses, VASP's wavenumbers agreed within about 5 cm⁻¹ (root mean square). So small a cell describes the lowest band poorly, and overstates a localised mode's participation ratio.", "columns": ["per cent of the modes", "their mean diffusivity in mm²/s", "per cent of the conductivity at 300 K", "their mean participation ratio at Γ", "per cent of the infrared intensity at Γ, by the Born charges of every cell"], "by_wavenumber_per_cm": {"0 to 100": [6.5, 0.796, 19.9, 0.34, 0.8], "100 to 200": [16.3, 0.541, 32.8, 0.39, 4.1], "200 to 300": [16.3, 0.386, 21.8, 0.42, 8.2], "300 to 400": [12.4, 0.251, 9.7, 0.38, 7.1], "400 to 500": [12.2, 0.256, 8.3, 0.39, 12.0], "500 to 600": [7.9, 0.209, 3.8, 0.35, 5.0], "600 to 700": [3.5, 0.077, 0.5, 0.19, 2.8], "700 to 800": [3.9, 0.092, 0.5, 0.17, 3.9], "800 to 900": [3.7, 0.058, 0.2, 0.09, 10.3], "900 to 1000": [8.0, 0.144, 1.0, 0.18, 22.1], "1000 to 1100": [7.3, 0.229, 1.1, 0.19, 19.2], "1100 to 1200": [1.9, 0.21, 0.2, 0.09, 4.4], "1200 to 1300": [0.1, 0.033, 0.0, 0.02, 0.2]}}, "dielectric_response": {"method": "Perturbation theory in r²SCAN+rVV10 by our DFT code, on a shifted 2×2×2 mesh, with the ions' part from the harmonic modes at Γ. One soft mode can dominate that part in a cell, so these are medians over every cell.", "known_error": "These weren't themselves checked against measurements. In 356 oxide cells both constants were a median 2% above those of a method in VASP, whose static constant erred by about 25% against measured oxides. That one was 1.6 to 1.8 times too high for five of nine films with much La or Zr, and only 0.4 to 0.6 of the four highest measured constants, those of Nb₂O₅, SrTa₂O₆, LaLuO₃ and a bismuth borate.", "electronic_dielectric_constant": 2.73, "static_dielectric_constant": 9.86, "mean_born_charges_e": {"Ca": 2.38, "O": -1.82, "Si": 3.11, "Y": 3.59}}, "run_times": ["r²SCAN+rVV10 relaxation, perturbation theory with a field and Allen–Feldman sums in our DFT code, 6 runs (97 to 102 atoms): 299 to 463 s each on 16 vCPUs (AMD EPYC)."]}